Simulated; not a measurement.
{"formula": "NbZn2Al", "space_group": "P4/mmm", "property": "relaxed structure and formation energy", "method": {"name": "r²SCAN", "program": "dft", "known_error": "On alloys and other crystals with few anions or none in our tests, it missed measured formation enthalpies by 0.05 eV per atom and volumes by 1.5% on average. Its competing phases and elements may have used any of our builds. Put on one zero, their energies agreed within 0.13 meV per atom in nine of ten, but about one magnetic run in fifty ended in another state."}, "notes": ["A learned potential took the relaxation's first steps, and DFT finished it. No distortion of lower symmetry was looked for, except any that an order of spins or orbitals brings, so the crystal may be unstable against one.", "The hull is built from a list of measured and predicted phases of these elements, in the same method. Most of those were relaxed by a learned potential and then loosely by DFT, which in a few left the potential's cell as it was.", "In our tests the cohesive energies of 22 transition metals missed by 0.4 eV per atom on average, and a compound carries its elements' errors in proportion.", "The states at the Fermi level are averaged over about 0.1 eV.", "The formation energy is relative to bcc Nb, hcp Zn and fcc Al.", "Our list of phases has no other structure of this formula, so none was compared."], "values": {"formation_energy_eV_per_atom": -0.331, "energy_above_hull_meV_per_atom": 0, "cohesive_energy_eV_per_atom": 3.57, "band_gap_eV": 0.0, "states_at_fermi_level_per_eV_per_atom": 0.21, "unenhanced_sommerfeld_coefficient_mJ_per_K2_per_mol_of_atoms": 0.5, "density_g_per_cm3": 6.93, "volume_Å3_per_atom": 15.02, "magnetic_order": "none", "dimensions_of_bonding": 3, "is_polar": false, "nearest_neighbours_Å": {"Nb–Al": 2.75, "Zn–Zn": 2.75}, "neighbours": {"Nb": "4 Al at 2.75 Å and 8 Zn at 2.78 Å [cuboctahedron]", "Zn": "4 Zn at 2.75 Å, 4 Nb at 2.78 Å and 4 Al at 2.78 Å [cuboctahedron]", "Al": "4 Nb at 2.75 Å and 8 Zn at 2.78 Å [cuboctahedron]"}, "shortest_distances_of_other_pairs_Å": {"Nb–Nb": 3.89, "Al–Al": 3.89}, "lowest_mixture_of_other_formulas": [{"formula": "NbZnAl", "space_group": "Imma", "share_of_atoms": 0.672, "formation_energy_eV_per_atom": -0.404, "structure_is_from": "Alexandria"}, {"formula": "NbZn16", "space_group": "Cmcm", "share_of_atoms": 0.293, "formation_energy_eV_per_atom": -0.055, "structure_is_from": "the Materials Project"}, {"formula": "NbAl3", "space_group": "I4/mmm", "share_of_atoms": 0.035, "formation_energy_eV_per_atom": -0.481, "structure_is_from": "the Materials Project"}], "energy_above_that_mixture_meV_per_atom": -26}, "structure": {"cell": {"a": 3.891, "c": 3.969}, "sites": [["Nb", "1a", 0, 0, 0], ["Zn", "2e", 0, 0.5, 0.5], ["Al", "1c", 0.5, 0.5, 0]], "relaxed_in": "r²SCAN", "before_relaxation": {"source": "a calculated one from the Open Quantum Materials Database", "space_group": "P4/mmm", "cell": {"a": 3.91, "c": 4.005}, "sites": [["Nb", "1a", 0, 0, 0], ["Zn", "2e", 0, 0.5, 0.5], ["Al", "1c", 0.5, 0.5, 0]]}}, "notes_on_the_results": {"notes": ["The relaxed crystal is itself among the listed phases, one from OQMD.", "No lower state came from starting with parallel spins."]}, "run_times": {"relaxation_and_ground_state": ["The learned potential PET-MAD, first guess at the structure, which DFT may not use (4 atoms): 12 s on 4 vCPUs (Intel Xeon).", "r²SCAN single point, 4 runs (4 atoms): from 4 s (588 k-points, light settings) to 12 s (588 k-points, spin-polarised, light settings) on 4 vCPUs, summing to 27 s.", "r²SCAN relaxation, 2 runs (4 atoms): 7 s (588 k-points, 5 steps) and 11 s (3,528 k-points, 4 steps) on 4 vCPUs.", "r²SCAN single point with band energies (4 atoms, 686 k-points, bands at 326 k-points): 7 s on 4 vCPUs (Intel Xeon 6975P-C).", "Together these used 4.3 vCPU-minutes."]}}